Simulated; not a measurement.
{"fragment": "NH", "formula": "HN", "face": "HfN(100)", "about": "Part of a network of reactions for the thermal atomic layer deposition of HfN on itself. The slab was cut from the crystal at rev-vdW-DF2's lattice (a = 4.529 Å), and is 6.9 Å thick, with its lowest 50% of atoms held and Hf and N outermost. In rev-vdW-DF2 it had the lowest surface energy of 6 endings with the film's own formula, of 6 low-index faces that aren't polar, each in its smallest cell. In rev-vdW-DF2's tests of this slab with Cl, CO and an adatom, a finer k-mesh than the energies' moved an energy of adsorption by up to 0.02 eV (1.1%), a wider cell (where the site was the same) by 0.01 eV (0.6%), and more held layers by 0.07 eV (3.0%), where the percentages are of those energies' mean size. Its low work function can bring the program's warning of density in the vacuum, but 7.5 Å more vacuum moved the energies of NH₃, NH₂ and Br by at most 0.001 eV (0.1% of their binding). Vibrations are taken on a rigid slab, so by the reduced mass the stretch of a bond to one of its N, other than H's, can be a quarter or more too low.", "method": "Plane-wave PAW DFT. rev-vdW-DF2 made the structures and vibrations, from starts that learned potentials proposed, and r²SCAN+rVV10, optB88-vdW and RPBE are single points on those structures. optB88-vdW is close kin to rev-vdW-DF2, so their agreement shows little, and RPBE has no dispersion, so it binds large fragments too weakly. A star marks what is adsorbed. Each fragment is alone in its cell on a clean face, where a film that grows is crowded and rough. Energies are electronic, with no zero-point energy unless they say so. The slab is Hf40N40, with its lowest 40 atoms held, in a cell of 1.03 nm² by 22.5 Å, with a dipole correction. Its k-mesh is 2×2 shifted for structures and 3×3 for energies, which are extrapolated from a Gaussian smearing of 0.2 eV. Each energy had a search for lower electronic states. rev-vdW-DF2's also tested for a magnet, and the other methods have spin only where it found one. Free molecules and solids were relaxed in rev-vdW-DF2 too, in cells and meshes of their own, and each method has one cutoff for them and the slab. Atoms count as bonded within 1.22 times the sum of their covalent radii plus 0.1 Å, and hollows of different stacking aren't told apart. Wavenumbers are with the slab held still, so by the reduced mass the stretch of a bond to one of its atoms is too low, by up to about half where that atom is much the lighter.", "search": "The learned potential PET-MAD relaxed 32 starts, which were made by docking it at random sites. It then tried 16 changes to the lowest. Another learned potential relaxed 48 more starts. DFT relaxed 2 of the proposed structures.", "known_errors": ["Against 9 binding energies of H, O and small molecules on Ru, Rh and Ir, derived from measurements, the mean absolute error was 0.33 eV (29% of the mean size) in rev-vdW-DF2, 0.49 (43%) in r²SCAN+rVV10, 0.33 (29%) in optB88-vdW and 0.29 (25%) in RPBE. In rev-vdW-DF2, all of them were too strong. RPBE's error is mostly that of NH₃ and two alkanes, which it binds too weakly or not at all. In rev-vdW-DF2, 7 differences between them of over 0.2 eV (0.61 on average) were 25% off, and 100% had the right sign. So rev-vdW-DF2 missed our pass mark (0.2 eV and 25%, with differences under 50% off and 85% right in sign). Trends between faces are barely tested. No measured case had a halogen, a precursor or a large ligand, or was on Mo or a compound.", "A random 75 early fragments were searched again, about three times as hard and from another seed. In rev-vdW-DF2 that found a state over 0.1 eV lower (3% of a mean formation energy) in 6 of them, by at most 0.8 eV. The larger ones among them had had about 50 to 65 starts on PET-MAD, where later ones have 112."], "formation_energy_eV": {"reaction": "NH3(g) → NH* + H2(g)", "rev-vdW-DF2": -0.12, "r²SCAN+rVV10": -0.35, "optB88-vdW": -0.34, "RPBE": 0.0, "range": "0.35 eV, 173% of their mean size (0.23 eV without RPBE)", "signs": "too near zero to tell"}, "in_rev-vdW-DF2": {"bonded": "N to 1 Hf", "bonds_to_the_slab_Å": {"N1–Hf(s)": [1.86]}, "own_bonds_Å": {"N1–H2": 1.02}, "bader_charge_e": -1.04, "bader_charges_e": {"N1": -1.37, "H2": 0.34}, "work_function_eV": {"clean": 2.87, "with_it": 3.33}, "d_band_centre_of_the_bonded_atoms_when_clean_eV": 1.44, "largest_move_of_a_slab_atom_Å": 0.55, "wavenumbers_cm-1": "136 139 528 529 762 3505", "poses_and_their_eV_above_it_on_the_structures_mesh": [["N to 1 Hf", 0.0], ["N to 2 Hf", 0.05]], "structure_Å": "N1 0.00 0.00 2.27; H2 0.00 0.00 3.29; Hf(s) 0.00 0.00 0.41"}, "run_times": ["a search for a fragment's poses with the learned potential PET-MAD (82 atoms): 88 s on 16 vCPUs (AMD EPYC).", "relaxations with a learned potential, and not DFT (82 atoms): 5 s on one shared H100.", "rev-vdW-DF2 relaxation of a slab, 3 runs (80 to 82 atoms): 41 to 84 s each on 16 vCPUs (AMD EPYC, Intel Xeon).", "rev-vdW-DF2 single point on a slab, with a search for lower electronic states, 4 runs (80 to 82 atoms): 29 to 457 s each on 16 vCPUs (AMD EPYC).", "r²SCAN+rVV10 single point on a slab, with a search for lower electronic states, 2 runs (80 to 82 atoms): 163 to 399 s each on 16 vCPUs (AMD EPYC, Intel Xeon).", "optB88-vdW single point on a slab, with a search for lower electronic states, 2 runs (80 to 82 atoms): 164 to 219 s each on 16 vCPUs (Intel Xeon).", "RPBE single point on a slab, with a search for lower electronic states, 2 runs (80 to 82 atoms): 51 to 82 s each on 16 vCPUs (AMD EPYC).", "rev-vdW-DF2 force constants of an adsorbate by finite differences in the DFT code (82 atoms): 193 s on 16 vCPUs (AMD EPYC)."]}